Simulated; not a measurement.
{"formula": "VPd4Pt3", "space_group": "Immm", "property": "plasma frequency and Fermi velocity", "method": {"name": "r²SCAN", "program": "The DFT code and BoltzTraP2 26.3.1", "known_error": "In our tests on 28 metals, its plasma frequencies missed the measured ones by 13% in the median and were mostly too high, most of all in the magnets Fe and FeSn, at 1.7 and 2.6 times the measured."}, "notes": ["BoltzTraP2 interpolated the bands from 14496 irreducible k-points. The sums over the Fermi surface are at 300 K, without spin–orbit coupling. The plasma frequency is Drude's, unscreened. All electrons are taken to have one mean free path λ, which isn't calculated. Correlations that make electrons heavier are left out.", "These are the figures of the magnetic order that is given, and can change much with that order.", "The remaining notes are on the crystal's structure and ground state.", "r²SCAN can give a metal moments that are too large, or that the real one lacks, and can choose the wrong order."], "structure": {"cell": {"a": 3.88, "b": 3.917, "c": 15.596}, "sites": [["V", "2a", 0, 0, 0], ["Pd", "4i", 0, 0, 0.2522], ["Pd", "4j", 0.5, 0, 0.1217], ["Pt", "2c", 0.5, 0.5, 0], ["Pt", "4j", 0.5, 0, 0.3803]], "relaxed_in": "r²SCAN", "starting_structure": "a calculated one from the Alexandria database"}, "values": {"plasma_frequency_eV": 3.84, "rms_fermi_velocity_1e5_m_per_s": 2.92, "resistivity_times_mean_free_path_1e-16_ohm_m2": 11.1, "lowest_plasma_frequency_eV": 2.89, "highest_plasma_frequency_eV": 4.3, "resistivity_times_mean_free_path_along_best_axis_1e-16_ohm_m2": 9.14, "resistivity_times_mean_free_path_along_worst_axis_1e-16_ohm_m2": 18.9}, "ground_state": {"method": "r²SCAN", "program": "dft", "energy_above_hull_meV_per_atom": 0, "magnetic_order": "antiferromagnetic"}, "notes_on_the_results": {"notes": ["The plasma frequency is 4.30 eV along b, 4.15 along a and 2.89 along c, with a root mean square of 3.84. On their own k-mesh, these sums have 0.98 states per eV and atom at the Fermi level.", "The resistivity times λ is 9.14 × 10⁻¹⁶ Ω m² along b, 9.32 along a and 18.9 along c, with a harmonic mean of 11.1."]}, "run_times": {"this_property": ["r²SCAN single point with band energies, 91 runs (16 atoms, 400 k-points, spin-polarised): from 72 s (bands at 94 k-points) to 2.2 min (bands at 282 k-points) on 16 vCPUs (AMD EPYC), summing to 2.6 h.", "BoltzTraP2, band interpolation and Boltzmann transport, 4 runs (16 atoms, 34 bands): from 6 s (94 irreducible k-points) to 29 s (1,880 irreducible k-points) on 4 vCPUs (AMD EPYC), summing to 52 s.", "BoltzTraP2, band interpolation and Boltzmann transport, 2 runs (16 atoms, 34 bands): 1.8 min (5,363 irreducible k-points) and 14 min (14,496 irreducible k-points) on 32 vCPUs (AMD EPYC).", "Together these used 50 vCPU-hours."]}}